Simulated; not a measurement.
{"formula": "Ca3PdCu8", "space_group": "R3m", "property": "electric field gradients and quadrupole couplings", "method": {"name": "r²SCAN", "program": "dft", "known_error": "In our tests on 74 crystals, 83 quadrupole couplings of various elements lay typically 10% from the measured ones, and within 25% four times in five, though small ones can be far off."}, "notes": ["The gradients are for atoms at rest. Vzz is the tensor's principal value of largest size. A coupling is the size of eQVzz/h, for the isotope's tabulated quadrupole moment Q (Stone, IAEA, INDC(NDS)-0833, 2021). A site's number counts its element's sites in the structure's order."], "caution": "Some of these results are doubtful; see the notes after them.", "values": {"sites": {"Ca1": {"Vzz_1e21_V_per_m2": 2.28, "asymmetry": 0.0, "isotope": "43Ca", "quadrupole_coupling_size_MHz": 2.25, "highest_NQR_line_MHz": 0.483}, "Ca2": {"Vzz_1e21_V_per_m2": null}, "Ca3": {"Vzz_1e21_V_per_m2": -0.98, "asymmetry": 0.0, "isotope": "43Ca", "quadrupole_coupling_size_MHz": 0.964, "highest_NQR_line_MHz": 0.207}, "Pd": {"Vzz_1e21_V_per_m2": null}, "Cu1": {"Vzz_1e21_V_per_m2": -2.99, "asymmetry": 0.0, "Vzz_axis": "along c", "isotope": "63Cu", "quadrupole_coupling_size_MHz": 15.9, "highest_NQR_line_MHz": 7.96}, "Cu2": {"Vzz_1e21_V_per_m2": -5.57, "asymmetry": 0.0, "Vzz_axis": "along c", "isotope": "63Cu", "quadrupole_coupling_size_MHz": 29.7, "highest_NQR_line_MHz": 14.8}, "Cu3": {"Vzz_1e21_V_per_m2": 4.71, "asymmetry": 0.89, "Vzz_axis": "at right angles to c", "isotope": "63Cu", "quadrupole_coupling_size_MHz": 25.0, "highest_NQR_line_MHz": 14.1}, "Cu4": {"Vzz_1e21_V_per_m2": -4.44, "asymmetry": 0.56, "Vzz_axis": "at 36° to its shortest bond (to Cu)", "isotope": "63Cu", "quadrupole_coupling_size_MHz": 23.6, "highest_NQR_line_MHz": 12.4}}}, "structure": {"cell": {"a": 5.096, "c": 25.117}, "sites": [["Ca", "3a", 0, 0, 0], ["Ca", "3a", 0, 0, 0.13], ["Ca", "3a", 0, 0, 0.5176], ["Pd", "3a", 0, 0, 0.6375], ["Cu", "3a", 0, 0, 0.3188], ["Cu", "3a", 0, 0, 0.8189], ["Cu", "9b", 0.1679, 0.8321, 0.4004], ["Cu", "9b", 0.1688, 0.8312, 0.9041]], "relaxed_in": "r²SCAN", "starting_structure": "a calculated one from the Alexandria database"}, "ground_state": {"method": "r²SCAN", "program": "dft", "energy_above_hull_meV_per_atom": 89, "magnetic_order": "none"}, "notes_on_the_results": {"notes": ["In 10²¹ V/m², Vzz comes out as −0.13 (asymmetry 0.00) at Ca2 and −0.72 (asymmetry 0.00) at Pd. That isn't given as a value, since it changes much with the k-points.", "By Löwdin's projections, Cu2's d orbitals hold 9.76 electrons, and dxy + dx²−y² − (dxz + dyz)/2 − dz² is +0.02, with z along the axis of Vzz; Cu3's d orbitals hold 9.77 electrons, and dxy + dx²−y² − (dxz + dyz)/2 − dz² is +0.01, with z along the axis of Vzz; Cu4's d orbitals hold 9.76 electrons, and dxy + dx²−y² − (dxz + dyz)/2 − dz² is +0.02, with z along the axis of Vzz. These counts move charge from anions to cations, so they compare only between sites with like neighbours, and to about 0.03 electron. A positive imbalance makes Vzz more positive, but uneven p orbitals, which aren't counted, often outweigh it.", "At Ca1 and Ca3, a coarser mesh of k-points may change the gradient by up to a quarter, or by 0.04 × 10²¹ V/m² where it is small.", "Where the asymmetry is near 1, Vzz's sign and axis say little."]}, "run_times": {"this_property": ["r²SCAN single point with electric field gradients (12 atoms, 1,323 k-points): 33 s on 16 vCPUs (Intel Xeon).", "r²SCAN single point with electric field gradients (12 atoms, 500 k-points): 69 s on 4 vCPUs (Intel Xeon).", "r²SCAN single point (12 atoms, 500 k-points): 92 s on 4 vCPUs (Intel Xeon).", "Together these used 20 vCPU-minutes."]}}